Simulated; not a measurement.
{"property": "hyperfine couplings of a paramagnetic defect, as ESR and ENDOR would see them", "host": "crystalline InGaZnO₄, with Ga and Zn ordered in rows", "formula": "InGaZnO4", "defect": "F on a site of O next to Li on a site of Zn", "symbol": "F_O–Li_Zn", "charge": 1, "spin_S": "1/2", "lies_on": "site 4 of O's 4 kinds (3 In and 1 Zn at a mean 2.12 Å in the crystal)", "method": "Every coupling is calculated by DFT, and not measured, in the plane-wave PAW program VASP 6.6.1 (a patched build), with the tensors as in Szász, Hornos, Marsman and Gali (Phys. Rev. B 88, 075202). Each is under its method's name: the screened hybrid HSE06; DD-PBE0, an unscreened hybrid with a share of 1/ε∞ = 0.247 of exact exchange (with ε∞ from r²SCAN in our DFT code); the meta-GGA r²SCAN; or the GGA PBEsol. With less exact exchange a trapped carrier tends to spread further. The cell has 168 sites, on r²SCAN's lattice from our DFT code, with the Γ point alone, a cutoff of 435 eV and the PAW files F, Ga_d_GW, In_d, Li_sv_GW, O and Zn_GW. The starting structure and the spin came from an earlier search over sites, shapes and spins, in r²SCAN and HSE06 in our DFT code. Further HSE06 relaxations in that program led to a lower state, which is the one used here. HSE06 relaxed it at that spin, aiming at forces under 0.05 eV/Å. Each method was then made self-consistent at that one structure and spin, from HSE06's orbitals. The contact term includes VASP's perturbative term for the core's polarisation at F and O, which VASP finds with a GGA's potential in every method. It leaves out the frozen core's polarisation at Ga, In and Zn. The calculation is scalar-relativistic, with no spin–orbit coupling, and so has no g shift and no orbital term. It has no vibrations either. Nuclear spins, moments and abundances are from EasySpin's table, after Stone (IAEA INDC(NDS)-0658 and 0650). For Zn the quadrupole moment is from Stone's later table (INDC(NDS)-0833).", "lab_check": "For nuclei other than transition-metal guests' own, the method passed its check against 73 measured couplings of 45 centres: HSE06's median error in a coupling's size was 7%, with 65 within 30%. DD-PBE0's was 7%, r²SCAN's 10% and PBEsol's 19%. HSE06's median error in 16 measured quadrupole couplings' sizes was 8%, and 58 of 71 centres had the point group of their source's model. Signs weren't checked, and many of the measured values were read from abstracts or from others' tables. Another 8 measured centres have no finished calculation.", "known_error": "In tests in HSE06 on a few centres, the largest coupling of the atom with the most spin changed by up to 7% in a cell twice as large (5 centres, in SiC, AlN, Si₃N₄ and HfO₂), by up to 3% with a higher cutoff and finer grids (9 centres), and by under 1% when relaxed further (10). In the first two of those tests, weaker couplings changed by up to 11% and 6%. All of those were at the Γ point. For five more centres in smaller cells of InGaZnO₄, In₂O₃ and ZnO, three of them at a mean-value point, the higher cutoff and finer grids changed none by over 4%. In narrower gaps the spin reaches further, and the errors are larger: for Se⁺ in Si, in PBEsol, 512 sites on a mesh changed the nearest Si's coupling by about 20%, and a weaker one by over a factor of two. Each PAW file was tested on a few small radicals or free ions, against all-electron X2C in PySCF in the same functional, with the coupling's operator by our own code. Each isotope below has VASP's error in a for the worst test with s-like spin, and for the worst with pure p or d spin, whose a comes from polarisation alone, where there was such a test. Those errors are percentages of the all-electron HSE06 value, and a positive one lies on the side away from zero. With p or d spin, much of r²SCAN's and PBEsol's difference from HSE06 in a is this error in the core's treatment, so b and the atoms' spins compare the functionals more fairly. The field gradients weren't tested in that way. Quadrupole couplings of B, Zn, Ga, Ge and In may be somewhat off. Searching 61 defects again, with three times the random moves, found a lower state at 7 of their 183 stable charges (4%).", "definitions": "Couplings are for H = S·A·I, with the state's whole spin S, and include the sign of the isotope's magnetic moment. The isotropic part a is the contact term. The axial part b is half of the dipolar principal value of largest size, so an axial tensor has a + 2b along its axis and a − b across it. At g = 2, 28.0 MHz splits a line by 1 mT. Vzz is the electric field gradient's principal value of largest size, and η is |Vxx − Vyy|/|Vzz|. In the methods other than HSE06, b and Vzz are from the principal values whose axes lie nearest to HSE06's. An atom's spin is the net spin, in electrons, of all the space that is nearer to it than to any other atom, so a vacancy's is shared among its neighbours. The parts by angular momentum are those within its PAW sphere, which misses much of a diffuse orbital and can take in some of a neighbour's. Places are in Å from the defect's middle. They and the axes are in the Cartesian frame of the primitive cell below. A small v is a vacancy.", "notes": ["The quadrupole coupling of Li may be somewhat too large. "], "structure_in_HSE06": {"in_words": "One F lies on a 4-fold site of O, with 1 Li at 2.07 Å, 3 In at 2.28 to 2.31 Å and 5 O at 2.79 to 2.92 Å. One Li lies on a 5-fold site of Zn, with 4 O at 1.92 to 2.15 Å and 1 F at 2.07 Å. Those two atoms are 2.07 Å apart.", "atoms_as_element_x_y_z_spin": ["F 0.02 -0.03 -1.03 0.00", "Li -0.02 0.03 1.03 0.00", "O 0.12 1.92 1.28 0.00", "O -1.66 -1.01 1.14 0.00", "O 1.76 -0.90 0.97 0.85", "O 0.20 -0.02 3.17 0.03", "In -1.68 -1.01 -2.18 0.00", "In 0.05 1.97 -2.17 0.00", "In 1.76 -1.00 -2.21 0.00", "O 1.67 0.93 -3.07 0.00", "O -1.57 0.91 -3.20 0.00", "O 0.03 -1.88 -3.20 0.00", "Ga 0.11 1.89 3.35 0.00", "Zn -1.57 -0.96 3.43 0.00"]}, "spin_on_all_atoms_by_element": {"HSE06": {"F": 0.0, "Ga": -0.02, "In": 0.0, "Li": 0.0, "O": 1.02, "Zn": 0.0}, "DD-PBE0": {"F": 0.0, "Ga": -0.01, "In": 0.0, "Li": 0.0, "O": 1.02, "Zn": 0.0}, "r²SCAN": {"F": 0.0, "Ga": -0.02, "In": 0.0, "Li": 0.0, "O": 1.01, "Zn": 0.02}, "PBEsol": {"F": 0.0, "Ga": -0.01, "In": 0.0, "Li": 0.0, "O": 0.96, "Zn": 0.06}}, "isotopes": {"¹⁹F": {"I": "1/2", "γ/2π_MHz/T": 40.078, "natural_abundance_percent": 100.0, "tests_on_radicals": {"with s-like spin": {"all_electron_a_in_HSE06_MHz": 999, "VASP's_error_percent": {"HSE06": -1, "r²SCAN": 7, "PBEsol": 0}}, "with pure p spin": {"all_electron_a_in_HSE06_MHz": 153, "VASP's_error_percent": {"HSE06": 32, "r²SCAN": 205, "PBEsol": 59}}, "VASP's_error_in_b_in_HSE06_percent": 1}}, "⁷Li": {"I": "3/2", "γ/2π_MHz/T": 16.548, "Q_barn": -0.04, "natural_abundance_percent": 92.41, "tests_on_radicals": {"with s-like spin": {"all_electron_a_in_HSE06_MHz": 385, "VASP's_error_percent": {"HSE06": -5, "r²SCAN": -7, "PBEsol": -4}}}}, "¹⁷O": {"I": "5/2", "γ/2π_MHz/T": -5.774, "Q_barn": -0.0256, "natural_abundance_percent": 0.038, "tests_on_radicals": {"with s-like spin": {"all_electron_a_in_HSE06_MHz": -275, "VASP's_error_percent": {"HSE06": 3, "r²SCAN": 15, "PBEsol": 6}}, "with pure p spin": {"all_electron_a_in_HSE06_MHz": -58.8, "VASP's_error_percent": {"HSE06": 5, "r²SCAN": 69, "PBEsol": 19}}, "VASP's_error_in_b_in_HSE06_percent": 2}}, "⁶⁹Ga": {"I": "3/2", "γ/2π_MHz/T": 10.248, "Q_barn": 0.171, "natural_abundance_percent": 60.108, "tests_on_radicals": {"with s-like spin": {"all_electron_a_in_HSE06_MHz": 1783, "VASP's_error_percent": {"HSE06": -1, "r²SCAN": -3, "PBEsol": 0}}, "with pure p spin": {"all_electron_a_in_HSE06_MHz": -310, "VASP's_error_percent": {"HSE06": 22, "r²SCAN": 31, "PBEsol": 5}}, "VASP's_error_in_b_in_HSE06_percent": -2}}, "¹¹⁵In": {"I": "9/2", "γ/2π_MHz/T": 9.386, "Q_barn": 0.77, "natural_abundance_percent": 95.71, "tests_on_radicals": {"with s-like spin": {"all_electron_a_in_HSE06_MHz": 3007, "VASP's_error_percent": {"HSE06": -3, "r²SCAN": 0, "PBEsol": 1}}, "with pure p spin": {"all_electron_a_in_HSE06_MHz": -489, "VASP's_error_percent": {"HSE06": -3, "r²SCAN": 2, "PBEsol": -2}}, "VASP's_error_in_b_in_HSE06_percent": 0}}, "⁶⁷Zn": {"I": "5/2", "γ/2π_MHz/T": 2.669, "Q_barn": 0.122, "natural_abundance_percent": 4.1, "tests_on_radicals": {"with s-like spin": {"all_electron_a_in_HSE06_MHz": 577, "VASP's_error_percent": {"HSE06": -2, "r²SCAN": -1, "PBEsol": 0}}, "VASP's_error_in_b_in_HSE06_percent": 3}}}, "about_the_shells": "No symmetry was imposed on the runs. The approximate point group has those of the crystal's operations that keep the nearby atoms within 0.07 Å (0.2 Å in a flexible network, if its bonds match), and the main spins and their couplings within 15%, in HSE06 or on a mesh if one was run. Spins and tensors are averaged over it, since the supercell and its k-point often have less symmetry than the defect. Where they split like nuclei by more than that, the group found is too low. A shell is the nuclei of one element that lie about as far from the defect's middle and whose principal values match within about 5% of the largest, by symmetry or by chance. Its values are their mean, and its place, neighbours and axis are those of one of them. Only the defect's own atoms, those with the most spin and the most strongly coupled are given, and none that lies nearly as close to the defect's image in the next cell. The values are for one frozen structure, whose spin can be gathered on fewer atoms than ESR finds. A real centre that hops or tunnels between like distortions shows their average, and one on another of the host's sites may differ.", "approximate_point_group": "C1", "shells": [{"nucleus": "¹⁹F", "count": 1, "role": "the defect's own", "place_Å": "0.02 -0.03 -1.03", "from_the_nearest_atom_with_the_most_spin_Å": 2.79, "neighbours": "1 Li at 2.07 Å and 3 In at 2.28 to 2.31 Å", "spin_on_each_atom": {"HSE06": 0.004, "DD-PBE0": 0.004, "r²SCAN": 0.003, "PBEsol": 0.002}, "spin_in_its_sphere_in_HSE06": {"p": 0.004}, "isotropic_a_MHz": {"HSE06": 1.91, "DD-PBE0": 1.98, "r²SCAN": -3.66, "PBEsol": -6.67}, "core's_part_of_a_in_HSE06_MHz": -5.55, "axial_b_MHz": {"HSE06": 11.0, "DD-PBE0": 11.0, "r²SCAN": 9.28, "PBEsol": 5.59}, "principal_values_in_HSE06_MHz": [23.9, -9.41, -8.72], "axis_of_b_in_HSE06": "0.65 -0.34 0.67"}, {"nucleus": "⁷Li", "count": 1, "role": "the defect's own", "place_Å": "-0.02 0.03 1.03", "from_the_nearest_atom_with_the_most_spin_Å": 2.01, "neighbours": "4 O at 1.92 to 2.15 Å and 1 F at 2.07 Å", "spin_on_each_atom": {"HSE06": -0.004, "DD-PBE0": -0.004, "r²SCAN": -0.004, "PBEsol": -0.003}, "spin_in_its_sphere_in_HSE06": {"p": -0.001}, "isotropic_a_MHz": {"HSE06": -2.92, "DD-PBE0": -2.93, "PBEsol": -1.82}, "axial_b_MHz": {"HSE06": 2.67, "DD-PBE0": 2.68, "r²SCAN": 2.27, "PBEsol": 1.59}, "principal_values_in_HSE06_MHz": [-5.99, -5.19, 2.43], "axis_of_b_in_HSE06": "0.89 -0.46 -0.02", "quadrupole_coupling_eQVzz/h_MHz": {"HSE06": 0.16, "DD-PBE0": 0.16, "r²SCAN": 0.16, "PBEsol": 0.12}}, {"nucleus": "¹⁷O", "count": 1, "role": "the one with the most spin in HSE06", "place_Å": "1.76 -0.90 0.97", "neighbours": "1 Ga at 1.91 Å, 1 Li at 2.01 Å and 1 Zn at 2.03 Å", "spin_on_each_atom": {"HSE06": 0.855, "DD-PBE0": 0.856, "r²SCAN": 0.738, "PBEsol": 0.521}, "spin_in_its_sphere_in_HSE06": {"s": 0.013, "p": 0.686}, "isotropic_a_MHz": {"HSE06": -50.5, "DD-PBE0": -50.0, "r²SCAN": -92.4, "PBEsol": -21.3}, "core's_part_of_a_in_HSE06_MHz": 110, "axial_b_MHz": {"HSE06": -128, "DD-PBE0": -129, "r²SCAN": -113, "PBEsol": -77.0}, "principal_values_in_HSE06_MHz": [-307, 78.7, 77.0], "axis_of_b_in_HSE06": "-0.01 0.05 1.00", "quadrupole_coupling_eQVzz/h_MHz": {"HSE06": -14.0, "DD-PBE0": -14.0, "r²SCAN": -11.5, "PBEsol": -6.76}, "η_in_HSE06": 0.34}, {"nucleus": "⁶⁹Ga", "count": 1, "place_Å": "3.43 0.04 0.92", "from_the_nearest_atom_with_the_most_spin_Å": 1.91, "neighbours": "5 O at 1.87 to 2.11 Å", "spin_on_each_atom": {"HSE06": -0.011, "DD-PBE0": -0.011, "r²SCAN": -0.011, "PBEsol": -0.007}, "spin_in_its_sphere_in_HSE06": {"s": -0.005, "p": -0.011}, "isotropic_a_MHz": {"HSE06": -82.8, "DD-PBE0": -82.1, "r²SCAN": -79.6, "PBEsol": -67.1}, "axial_b_MHz": {"HSE06": -1.05, "DD-PBE0": -1.03, "r²SCAN": -1.26, "PBEsol": -0.8}, "principal_values_in_HSE06_MHz": [-84.9, -82.8, -80.8], "quadrupole_coupling_eQVzz/h_MHz": {"HSE06": -16.1, "DD-PBE0": -16.2, "r²SCAN": -14.1, "PBEsol": -11.1}, "η_in_HSE06": 0.63}, {"nucleus": "⁶⁹Ga", "count": 1, "place_Å": "1.73 -0.95 3.65", "from_the_nearest_atom_with_the_most_spin_Å": 2.68, "neighbours": "4 O at 1.84 to 1.87 Å", "spin_on_each_atom": {"HSE06": -0.004, "DD-PBE0": -0.004, "r²SCAN": -0.005, "PBEsol": -0.002}, "spin_in_its_sphere_in_HSE06": {"s": -0.002, "p": -0.004}, "isotropic_a_MHz": {"HSE06": -28.5, "DD-PBE0": -28.4, "r²SCAN": -28.5, "PBEsol": -19.0}, "axial_b_MHz": {"HSE06": -0.24, "DD-PBE0": -0.24, "r²SCAN": -0.28, "PBEsol": 0.08}, "principal_values_in_HSE06_MHz": [-29.0, -28.5, -28.1], "quadrupole_coupling_eQVzz/h_MHz": {"HSE06": 9.69, "DD-PBE0": 9.71, "r²SCAN": 9.36, "PBEsol": 9.21}, "η_in_HSE06": 0.23}, {"nucleus": "¹¹⁵In", "count": 1, "place_Å": "1.76 -1.00 -2.21", "from_the_nearest_atom_with_the_most_spin_Å": 3.17, "neighbours": "5 O at 2.12 to 2.23 Å and 1 F at 2.31 Å", "spin_on_each_atom": {"HSE06": -0.002, "DD-PBE0": -0.002, "r²SCAN": -0.002, "PBEsol": -0.001}, "spin_in_its_sphere_in_HSE06": {"s": -0.001, "p": -0.002}, "isotropic_a_MHz": {"HSE06": -19.9, "DD-PBE0": -19.4, "r²SCAN": -20.1, "PBEsol": -22.5}, "axial_b_MHz": {"HSE06": -0.64, "DD-PBE0": -0.63, "r²SCAN": -0.59, "PBEsol": -0.45}, "principal_values_in_HSE06_MHz": [-21.2, -19.6, -18.9], "axis_of_b_in_HSE06": "0.21 0.20 0.96", "quadrupole_coupling_eQVzz/h_MHz": {"HSE06": 224, "DD-PBE0": 224, "r²SCAN": 214, "PBEsol": 216}, "η_in_HSE06": 0.68}, {"nucleus": "¹⁷O", "count": 1, "place_Å": "3.24 -0.07 3.02", "from_the_nearest_atom_with_the_most_spin_Å": 2.67, "neighbours": "2 Ga at 1.86 to 2.11 Å and 2 Zn at 2.04 Å", "spin_on_each_atom": {"HSE06": 0.045, "DD-PBE0": 0.045, "r²SCAN": 0.055, "PBEsol": 0.05}, "spin_in_its_sphere_in_HSE06": {"s": 0.001, "p": 0.042}, "isotropic_a_MHz": {"HSE06": -4.01, "DD-PBE0": -3.98, "r²SCAN": -4.07, "PBEsol": 1.25}, "core's_part_of_a_in_HSE06_MHz": 7.0, "axial_b_MHz": {"HSE06": -8.57, "DD-PBE0": -8.53, "r²SCAN": -10.1, "PBEsol": -8.67}, "principal_values_in_HSE06_MHz": [-21.1, 4.66, 4.45], "axis_of_b_in_HSE06": "0.60 0.33 0.73", "quadrupole_coupling_eQVzz/h_MHz": {"HSE06": -2.7, "DD-PBE0": -2.7, "r²SCAN": -2.56, "PBEsol": -2.53}, "η_in_HSE06": 0.41}, {"nucleus": "⁶⁷Zn", "count": 1, "place_Å": "1.69 -2.93 0.87", "from_the_nearest_atom_with_the_most_spin_Å": 2.03, "neighbours": "4 O at 1.96 to 2.03 Å", "spin_on_each_atom": {"HSE06": -0.002, "DD-PBE0": -0.002, "r²SCAN": 0.004, "PBEsol": 0.014}, "spin_in_its_sphere_in_HSE06": {"s": -0.004, "p": -0.005, "d": 0.007}, "isotropic_a_MHz": {"HSE06": -14.0, "DD-PBE0": -13.9, "r²SCAN": -15.9, "PBEsol": -14.5}, "axial_b_MHz": {"HSE06": -0.71, "DD-PBE0": -0.72, "r²SCAN": -1.36, "PBEsol": -1.99}, "principal_values_in_HSE06_MHz": [-15.5, -13.4, -13.2], "axis_of_b_in_HSE06": "1.00 -0.06 0.04", "quadrupole_coupling_eQVzz/h_MHz": {"HSE06": 11.3, "DD-PBE0": 11.3, "r²SCAN": 10.3, "PBEsol": 8.4}, "η_in_HSE06": 0.63}], "agreement_between_methods": {"about": "Each is against HSE06. The overlap is 1 − Σ|s − s′|/Σ(|s| + |s′|) over all atoms, and is 1 where their spins are the same. The counts and the mean are over the shells above that have a principal value of 5 MHz or more in HSE06, and the mean is of the changes' sizes, in the principal value whose axis lies nearest to that of HSE06's largest. DD-PBE0 has nearly HSE06's share of exact exchange in this host, so their agreement is little test.", "DD-PBE0": {"overlap_of_the_atoms'_spins": 1.0, "shells_with_the_same_sign_of_a": "8 of 8", "same_strongest_shell": true, "mean_change_in_the_largest_principal_value_percent": 1}, "r²SCAN": {"overlap_of_the_atoms'_spins": 0.88, "shells_with_the_same_sign_of_a": "6 of 7", "same_strongest_shell": true, "mean_change_in_the_largest_principal_value_percent": 11}, "PBEsol": {"overlap_of_the_atoms'_spins": 0.67, "shells_with_the_same_sign_of_a": "6 of 8", "same_strongest_shell": true, "mean_change_in_the_largest_principal_value_percent": 34}}, "host_crystal": {"space_group": "P2/m", "primitive_cell_Å": ["6.6346 0.0248 0.0275", "-1.6479 2.8543 0.0000", "1.6985 0.9806 8.6074"], "supercell_matrix": [[-2, -3, 1], [0, 3, -1], [-1, -3, -1]], "nearest_image_Å": 13.2}, "run_times": ["a rough start in PBEsol or PBEsol+U, an HSE06 relaxation, and the couplings in HSE06 and then in the three other methods, in VASP (168 atoms): 7,964 s on 32 vCPUs (Intel Xeon)."]}